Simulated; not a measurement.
{"formula": "Sc5ZrN6", "space_group": "C2/m", "property": "plasma frequency and Fermi velocity", "method": {"name": "r²SCAN", "program": "The DFT code and BoltzTraP2 26.3.1", "known_error": "In our tests on 28 metals, its plasma frequencies missed the measured ones by 13% in the median and were mostly too high, most of all in the magnets Fe and FeSn, at 1.7 and 2.6 times the measured."}, "notes": ["BoltzTraP2 interpolated the bands from 476 irreducible k-points. The sums over the Fermi surface are at 300 K, without spin–orbit coupling. The plasma frequency is Drude's, unscreened. All electrons are taken to have one mean free path λ, which isn't calculated. Correlations that make electrons heavier are left out."], "structure": {"cell": {"a": 5.524, "b": 9.567, "c": 5.524, "beta": 109.47}, "sites": [["Sc", "2a", 0, 0, 0], ["Sc", "4g", 0, 0.3322, 0], ["Sc", "4h", 0, 0.1664, 0.5], ["Zr", "2d", 0, 0.5, 0.5], ["N", "4i", 0.2515, 0, 0.7485], ["N", "8j", 0.2487, 0.3343, 0.7491]], "relaxed_in": "r²SCAN", "starting_structure": "a calculated one from the Alexandria database"}, "values": {"plasma_frequency_eV": 4.21, "rms_fermi_velocity_1e5_m_per_s": 7.79, "resistivity_times_mean_free_path_1e-16_ohm_m2": 21.9, "lowest_plasma_frequency_eV": 4.12, "highest_plasma_frequency_eV": 4.37, "resistivity_times_mean_free_path_along_best_axis_1e-16_ohm_m2": 20.3, "resistivity_times_mean_free_path_along_worst_axis_1e-16_ohm_m2": 23.0}, "ground_state": {"method": "r²SCAN", "program": "dft", "energy_above_hull_meV_per_atom": 0, "magnetic_order": "none"}, "notes_on_the_results": {"notes": ["The plasma frequency is 4.37 eV at 16° from the normal to the bc plane, 4.13 along b and 4.12 at 16° from c, with a root mean square of 4.21.", "The resistivity times λ is 20.3 × 10⁻¹⁶ Ω m² at 10° from the normal to the bc plane, 22.7 along b and 23.0 at 10° from c, with a harmonic mean of 21.9."]}, "run_times": {"this_property": ["r²SCAN single point with band energies, 3 runs (12 atoms, 288 k-points): from 7 s (bands at 165 k-points) to 14 s (bands at 320 k-points) on 16 vCPUs (AMD EPYC), summing to 33 s.", "BoltzTraP2, band interpolation and Boltzmann transport, 2 runs (12 atoms, 3 bands): 9 s (165 irreducible k-points) and 10 s (476 irreducible k-points) on 4 vCPUs (Intel Xeon).", "Together these used 10 vCPU-minutes."]}}